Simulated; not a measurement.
{"formula": "KVOBr4", "space_group": "C2", "property": "effective masses", "method": {"name": "r²SCAN+rVV10 without spin–orbit coupling or phonons, as the bare bands' conductivity masses, averaged over each edge's carriers at 300 K", "program": "The DFT code and BoltzTraP2 26.3.1"}, "notes": ["The layers lie in the bc plane.", "A carrier's mass is the harmonic mean over directions.", "The distance to the next band is the least at one k-point, among the states within 0.1 eV of the edge.", "Coordinates of k are in the reciprocal axes of the conventional cell."], "caution": "Some of these results are doubtful; see the notes after them.", "structure": {"cell": {"a": 12.672, "b": 4.078, "c": 7.344, "beta": 107.56}, "sites": [["K", "2a", 0, 0, 0], ["V", "2b", 0, 0.4035, 0.5], ["O", "2b", 0, 0.0161, 0.5], ["Br", "4c", 0.139, 0.5045, 0.3399], ["Br", "4c", 0.1449, 0.5022, 0.8045]], "relaxed_in": "r²SCAN+rVV10", "starting_structure": "a calculated one from the Alexandria database"}, "values": {"electron_mass_mₑ": 3.4, "electron_masses_by_direction_mₑ": {"at 10° from c": 1.4, "at 10° from the normal to the bc plane": 8.1, "along b": 15}, "electron_mass_within_layers_mₑ": 2.7, "electron_density_of_states_mass_mₑ": 5.2, "effective_density_of_conduction_states_at_300_K_per_cm3": 3e+20, "conduction_bottom_at": "Γ", "distance_to_the_next_conduction_band_eV": 1.1, "hole_mass_mₑ": 2.8, "hole_masses_by_direction_mₑ": {"at 2° from c": 1.1, "at 2° from the normal to the bc plane": 7.0, "along b": 31}, "hole_mass_within_layers_mₑ": 2.2, "hole_density_of_states_mass_mₑ": 9.3, "effective_density_of_valence_states_at_300_K_per_cm3": 7.2e+20, "valence_top_at": "near k = (0.92, 0.32, 0)", "distance_to_the_next_valence_band_eV": 0.11}, "ground_state": {"method": "r²SCAN+rVV10", "program": "dft", "energy_above_hull_meV_per_atom": 15, "magnetic_order": "none"}, "notes_on_the_results": {"notes": ["The gap of these bands, 0.97 eV, is well under HSE06's with spin–orbit coupling, 1.86, so their edges may be other states than the real ones, or have other shapes.", "The remaining notes are on the crystal's structure and ground state.", "At its size, the gap in r²SCAN+rVV10 is typically 20 to 40% too narrow, by our tests, and can be under half the real one."], "on_the_method": {"known_error": "We have no test on bands as narrow as its electrons', whose masses depend strongly on the functional, and whose real carriers often hop as small polarons."}}, "run_times": {"this_property": ["r²SCAN+rVV10 single point with band energies, 5 runs (7 atoms, 135 k-points): from 6 s (bands at 267 k-points) to 23 s (bands at 320 k-points) on 16 vCPUs, summing to 68 s.", "r²SCAN+rVV10 single point with band energies (7 atoms, 135 k-points, bands at 1 k-point): 13 s on 4 vCPUs (Intel Xeon).", "BoltzTraP2, band interpolation and Boltzmann transport (7 atoms, 5 bands, 620 irreducible k-points): 7 s on 4 vCPUs (AMD EPYC).", "Together these used 19 vCPU-minutes."]}}